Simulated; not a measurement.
{"formula": "RbK2PbF8", "space_group": "P2/m", "property": "magnetic ground state among collinear orders", "method": {"name": "r²SCAN", "program": "dft", "known_error": "On insulators without a U in our tests, it told rightly whether a magnet has a net moment or is an antiferromagnet in 124 of 135, missed measured ordered moments by 0.4 μB on average, and gave an order to 9 of 22 that really have none. Its competing phases and elements may have used any of our builds. Put on one zero, their energies agreed within 0.13 meV per atom in nine of ten, but about one magnetic run in fifty ended in another state."}, "notes": ["The moments are spins alone, and a site's is that within a sphere whose radius is about 0.4 of its atom's shortest bond.", "A label such as F1 counts that element's sites, in the structure's order.", "The values with spin–orbit coupling rest on a further run, with no atom moved and the spins started along c. All the others leave it out.", "Where the moments lie on non-metals, the gap in r²SCAN can be far narrower than a hybrid functional's."], "caution": "Some of these results are doubtful; see the notes after them.", "structure": {"cell": {"a": 5.31, "b": 8.14, "c": 5.444, "beta": 92.19}, "sites": [["Rb", "1a", 0, 0, 0], ["K", "2l", 0.5, 0.2648, 0.5], ["Pb", "1b", 0, 0.5, 0], ["F", "2m", 0.1858, 0, 0.4957], ["F", "2n", 0.2137, 0.5, 0.327], ["F", "4o", 0.2272, 0.31, 0.8805]], "relaxed_in": "r²SCAN", "starting_structure": "a calculated one from the Alexandria database"}, "values": {"magnetic_order": "antiferromagnetic", "kind_of_order_is_decided_in_this_method": true, "net_moment_μB_per_formula_unit": 0.0, "site_moments_μB": {"F1": [0.48, -0.48]}, "with_spin_orbit": {"sizes_of_spin_moments_μB": {"F": {"from": 0.0, "to": 0.48}}}, "without_it_on_the_same_k_points": {"sizes_of_spin_moments_μB": {"F": {"from": 0.0, "to": 0.48}}}, "list_of_orders": [{"order": "the ground state's order (spins opposed in all of the F1–F1 pairs at 3.34 Å, all at 5.44 Å and all at 8.14 Å)", "energy_meV_per_magnetic_atom": -1.4}, {"order": "spins opposed in all of the F1–F1 pairs at 3.34 Å, all at 5.44 Å and none at 8.14 Å", "energy_meV_per_magnetic_atom": -1.4}, {"order": "spins opposed in all of the F1–F1 pairs at 3.34 Å, none at 5.44 Å and all at 8.14 Å", "energy_meV_per_magnetic_atom": -1.4}, {"order": "spins opposed in all of the F1–F1 pairs at 3.34 Å, none at 5.44 Å and none at 8.14 Å", "energy_meV_per_magnetic_atom": -1.4}, {"order": "parallel spins", "energy_meV_per_magnetic_atom": 0}]}, "ground_state": {"method": "r²SCAN", "program": "dft", "energy_above_hull_meV_per_atom": 44}, "notes_on_the_results": {"notes": ["By their coarse meshes of k-points, the list's energies can be several meV off.", "Spins are parallel out to 1.98 Å, and opposed in all of the F1–F1 pairs at 3.34 Å. The spins form (1 1 −1) layers 1.3 to 2.2 Å apart, two up and two down.", "This is the lowest state found from 17 collinear starts. The list's distances and energies, per magnetic atom, are from rougher runs with fewer k-points, on the structure relaxed from parallel spins. With the full k-points, and relaxed only where that promised a gain, this state lies 1.4 meV per magnetic atom below parallel spins. Relaxing this order promised next to no gain, so its structure is the one to which the parallel start relaxed. The list leaves out further states, from 0.0 up. The atoms that count as magnetic here are 1/4 of the F."]}}